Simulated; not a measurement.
{"formula": "CuSbS2", "space_group": "Pnma", "property": "Bader charges", "method": {"name": "r²SCAN+rVV10, with Bader's analysis of the density", "program": "our DFT code", "known_error": "In our tests on over 100 crystals, our DFT code's and VASP's mean charges of an element differed by 0.01 e in the median, and by about 0.3 e at most, in perchlorates, where our DFT code's match a calculation with all the electrons."}, "notes": ["Sites are numbered by element in the order of the structure's list, and are given only where an element's atoms differ by 0.05 e or more.", "A Bader charge is not an oxidation state: in a salt it's usually smaller, and in an alloy it also counts how the atoms share the space.", "Our own script averages the atoms' charges, and gives any maximum of the density on a bond between two like atoms of a non-metal or metalloid to those atoms.", "The values leave out spin–orbit coupling.", "The remaining notes are on the crystal's structure and ground state.", "A crystal with this formula and space group has been made, but this one began from another, predicted structure, and needn't have the same arrangement of atoms.", "r²SCAN+rVV10 puts Cu's and Ag's filled d levels too high, so such a compound's gap is typically 0.6 to 1.1 eV too narrow, and can close."], "values": {"mean_charges_e": {"Cu": 0.49, "Sb": 1.26, "S": -0.88}, "charges_of_unlike_sites_e": {"S1": -0.9, "S2": -0.85}, "mean_basin_volumes_Å3": {"Cu": 13.3, "Sb": 23.0, "S": 26.3}}, "structure": {"cell": {"a": 14.874, "b": 3.859, "c": 6.198}, "sites": [["Cu", "4c", 0.0408, 0.25, 0.0852], ["Sb", "4c", 0.37, 0.25, 0.9823], ["S", "4c", 0.0196, 0.25, 0.7254], ["S", "4c", 0.1822, 0.25, 0.2279]], "relaxed_in": "r²SCAN+rVV10", "starting_structure": "a calculated one from the Alexandria database"}, "ground_state": {"method": "r²SCAN+rVV10", "program": "our DFT code", "energy_above_hull_meV_per_atom": 99, "magnetic_order": "none"}, "notes_on_the_results": {"notes": ["The remaining notes are on the crystal's structure and ground state.", "Another structure of this formula, a measured one (COD 9009503) in space group Pnma too but with its atoms arranged differently, lies 97 meV per atom below the crystal."]}, "run_times": {"this_property": ["Our DFT code, r²SCAN+rVV10 single point with Bader charges (16 atoms, 112 k-points): 13 s on 16 vCPUs (AMD EPYC)."]}}